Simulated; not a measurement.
{"material": "amorphous SiO₂/largely crystalline HfO₂ with an oxide layer of 75% Ti and 25% Pr", "family": "dipole layers between amorphous silica and largely crystalline hafnia", "design": {"dopant": "Ti", "codopant": "Pr", "share": 25}, "added_cations_1e14_per_cm2": {"Pr": 1.81, "Ti": 5.44}, "method": "Learned potentials made this structure. NEP89 quenched the two films, and PET-MAD relaxed them, and then, with every mass set to 25 u, melted the middle of the stack at 5000 K, held it at 3200 K for 4.5 ps, cooled it to 1400 K in 9 ps and then to 100 K, and relaxed it. r²SCAN in our DFT code at 500 eV (PAW, Γ point, dipole correction) then relaxed it for up to 12 steps, towards 0.12 eV/Å. Atoms tagged 0 stayed where the potentials put them, and those tagged 2 moved as one body. The undoped stacks' and crystalline oxides' values were calculated beforehand in our DFT code, with the same PAW files. A threshold shift is the vacuum step of a blank, which is the same stack with a layer of HfO₂, less this stack's. The learned potential is poor for open 4f shells, so it melted La in place of Pr, and only the DFT relaxation tells the two apart. There Pr is trivalent, with its 4f electrons held in the core, so their levels are left out of the gap.", "check_against_measurements": "This method missed its check: for six elements, differences between mean shifts were 0.32 V off, where 0.25 was allowed and predicting no change gives 0.44. That supports a large change's direction, and not its size. The other quantities are unchecked. No measured shift was compared for Pr. Measured with Ti alone, in other stacks: about +0.25 V for 1 nm of its oxide (Maeng et al., Applied Physics Letters 96, 082905, 2010).", "limits": "There is no silicon channel, gate metal or fixed charge, and the layer was put at the interface by hand. The potentials have no explicit long-range electrostatics. PET-MAD's energies favour large dipoles more than r²SCAN's do, so it probably exaggerates differences between layers. The slab's free faces can set its gap. The melt's height is fixed by an assumed volume for each oxide, which the added thickness mostly repeats.", "note": "This is one small glass. Its step scatters from glass to glass by 0.6 to 1.2 V, depending on the layer, so only the mean of many is a prediction. A state's shares are as our DFT code divides it among the atoms, and another division would give other shares.", "caution": "Some of these results are doubtful; see the notes after them.", "zero_of_the_shifts": "The blank only adds HfO₂ to HfO₂, which should shift nothing, yet its vacuum step lies 0.26 ± 0.05 V from that of the stack with no layer, for an unknown cause. So the zero of these shifts is unsure by about that much, and those from the blank were mostly more negative than the measured ones. This layer's mean shift is negative from the blank and positive from the stack with no layer, so the calculation doesn't show which way it moves a threshold.", "threshold_shift_of_all_cells_V": {"mean": -0.144, "standard_error": 0.068, "cells": 127, "mean_from_the_stack_with_no_layer": 0.122}, "r2SCAN": {"vacuum_step_hafnia_less_silica_eV": -1.796, "slab_gap_eV": 2.669, "highest_filled_state_shares": {"Si": 0.03, "O": 0.94, "Hf": 0.0, "Ti": 0.01, "Pr": 0.02}, "lowest_empty_state_shares": {"Si": 0.01, "O": 0.2, "Hf": 0.02, "Ti": 0.77, "Pr": 0.0}, "threshold_shift_V": -0.036, "largest_force_left_eV_per_angstrom": 0.08, "dopants": {"Pr": {"effective_coordination_number": 4.7, "oxygen_bond_angstrom": 2.351, "share_of_its_oxygens_on_Si": 0.64, "share_of_its_oxygens_on_Hf": 0.18}, "Ti": {"effective_coordination_number": 4.49, "oxygen_bond_angstrom": 1.884, "share_of_its_oxygens_on_Si": 0.4, "share_of_its_oxygens_on_Hf": 0.56}}, "Si_O_Si_bridges": 41, "oxygens_on_one_Si": 14, "O_O_bonds": 0}, "structure_from_the_learned_potentials": {"cell_angstrom": [10.5, 10.5, 29.0], "elements": "Si O O O O Si O Si O O O O O O O O Si O O O O Si Si O Si Si Si Si O O O O O O O O O Si O O O Si Si O O O Si O Si Si Si Si O O Si O O O O O O O Si Si O O Si Si O Si O O Hf O O O Hf O O Hf O Hf Hf Hf O O O Hf Hf Hf O O O O O O O O O O O Hf O Hf Hf O O O Hf Hf O Hf O Hf O O O O O Hf Hf O O O O O Hf O O O O Hf Hf O Hf O O O O O O O Hf Hf Ti O O O O O Pr Ti O O O Pr O Ti Ti O Ti O O O O Ti O", "tags": "11111001100110100000000001110111011111111100100110011011011010110000000121211111112121121212121212212222112111111121222221222111221221112222122211111111111111111111111", "positions_angstrom": [[2.574, 9.746, 10.859], [7.746, 6.67, 11.372], [9.529, 8.066, 12.828], [2.369, 8.137, 10.957], [4.002, 10.322, 10.336], [8.188, 0.898, 6.724], [1.486, 5.811, 5.076], [6.99, 0.733, 13.266], [3.934, 8.595, 14.457], [5.612, 6.841, 7.072], [10.018, 4.666, 8.335], [7.06, 4.133, 11.418], [6.546, 4.358, 18.514], [2.063, 1.444, 7.696], [8.782, 8.87, 10.33], [3.98, 1.221, 5.747], [5.26, 0.381, 6.318], [0.76, 6.857, 7.391], [5.217, 0.581, 7.918], [10.128, 4.132, 5.828], [8.543, 2.496, 7.051], [6.962, 6.324, 7.871], [1.515, 7.2, 5.985], [6.756, 0.891, 5.912], [4.861, 9.972, 9.026], [1.613, 6.7, 10.832], [8.122, 3.138, 12.128], [8.096, 9.336, 15.132], [9.312, 0.175, 5.75], [10.485, 6.84, 10.895], [7.385, 1.639, 12.016], [2.373, 5.774, 11.917], [3.102, 7.544, 6.198], [1.302, 7.765, 14.181], [6.665, 1.703, 14.499], [2.342, 10.483, 12.274], [6.286, 9.456, 9.642], [10.479, 1.947, 10.885], [1.518, 10.239, 9.79], [10.372, 1.626, 9.274], [6.462, 5.662, 9.303], [4.573, 10.096, 14.366], [1.259, 4.335, 5.789], [4.125, 8.691, 8.333], [1.541, 2.393, 11.132], [7.865, 5.227, 7.005], [2.407, 1.551, 6.065], [3.768, 4.573, 18.127], [9.095, 7.597, 11.31], [0.943, 5.465, 8.212], [9.067, 4.085, 7.084], [7.765, 9.152, 9.06], [9.599, 8.676, 15.243], [0.387, 9.993, 7.615], [10.178, 7.472, 14.235], [10.13, 0.697, 11.834], [1.448, 0.438, 5.369], [3.739, 3.475, 12.471], [1.817, 5.834, 9.495], [7.754, 7.709, 8.304], [9.429, 3.143, 11.165], [8.077, 10.421, 8.07], [6.579, 5.58, 10.935], [3.757, 5.084, 12.423], [0.643, 8.482, 5.432], [5.111, 9.277, 5.993], [0.287, 9.986, 5.992], [4.492, 8.036, 6.876], [2.027, 2.975, 5.332], [0.948, 0.635, 8.616], [1.867, 4.512, 7.292], [3.563, 0.901, 14.218], [8.46, 9.759, 22.386], [1.016, 8.038, 18.171], [4.579, 9.752, 23.872], [6.022, 9.696, 19.844], [10.172, 1.023, 19.839], [2.181, 10.295, 16.35], [4.916, 2.779, 16.15], [2.207, 6.375, 18.504], [8.26, 10.329, 13.827], [4.859, 7.992, 19.736], [0.625, 0.998, 23.483], [2.162, 9.748, 18.443], [7.345, 1.01, 22.103], [8.781, 6.233, 20.277], [7.655, 2.709, 16.83], [5.876, 1.005, 23.496], [7.635, 6.158, 18.582], [3.217, 6.243, 22.392], [3.476, 9.813, 20.175], [1.77, 9.745, 23.91], [6.026, 2.642, 20.116], [4.579, 6.247, 23.874], [3.502, 6.226, 20.177], [1.771, 6.242, 23.911], [8.717, 8.025, 18.35], [7.024, 6.259, 23.924], [1.774, 2.744, 23.91], [0.799, 6.33, 20.019], [4.629, 4.502, 21.908], [0.627, 7.996, 23.487], [4.625, 1.0, 21.911], [0.626, 4.495, 23.486], [2.163, 2.771, 18.611], [5.013, 0.026, 15.91], [4.582, 2.754, 23.865], [9.06, 4.684, 18.191], [3.786, 4.414, 16.125], [10.143, 8.039, 19.79], [8.72, 1.036, 18.505], [4.863, 0.962, 19.768], [6.274, 1.093, 18.212], [10.22, 4.569, 19.812], [9.872, 1.01, 21.899], [6.248, 7.935, 17.904], [9.876, 8.004, 21.903], [4.629, 7.995, 21.914], [9.829, 9.759, 23.857], [5.876, 4.505, 23.498], [8.462, 6.258, 22.392], [6.032, 6.32, 19.928], [7.347, 8.007, 22.106], [7.025, 2.756, 23.918], [7.022, 9.756, 23.916], [8.747, 9.729, 20.266], [4.99, 4.493, 19.82], [7.505, 5.994, 16.468], [2.098, 0.995, 22.095], [9.83, 6.253, 23.865], [8.703, 2.872, 20.22], [8.46, 2.759, 22.388], [3.215, 9.746, 22.393], [0.768, 9.754, 19.987], [7.6, 9.79, 18.519], [4.777, 6.26, 15.974], [9.874, 4.507, 21.902], [2.103, 7.994, 22.102], [7.347, 4.512, 22.108], [2.099, 4.495, 22.097], [1.208, 4.539, 18.317], [9.833, 2.755, 23.859], [5.878, 8.002, 23.501], [3.215, 2.747, 22.388], [3.282, 1.165, 16.147], [3.56, 5.471, 14.048], [3.506, 2.772, 20.176], [2.311, 6.149, 16.318], [2.388, 2.871, 16.422], [7.714, 10.212, 16.424], [0.41, 10.47, 13.708], [6.366, 1.577, 16.25], [1.068, 1.083, 18.333], [5.704, 10.223, 13.187], [0.746, 2.796, 20.106], [9.14, 4.195, 15.672], [6.952, 8.243, 14.842], [2.551, 2.011, 12.611], [6.253, 7.21, 16.187], [9.847, 6.008, 14.639], [2.923, 7.074, 14.866], [3.595, 1.064, 18.131], [5.087, 5.741, 11.685], [8.496, 3.514, 13.636], [3.517, 8.059, 18.259], [7.46, 2.67, 18.793], [1.302, 2.122, 13.803]]}, "structure_after_r2SCAN": {"cell_angstrom": [10.5, 10.5, 29.0], "elements": "Si O O O O Si O Si O O O O O O O O Si O O O O Si Si O Si Si Si Si O O O O O O O O O Si O O O Si Si O O O Si O Si Si Si Si O O Si O O O O O O O Si Si O O Si Si O Si O O Hf O O O Hf O O Hf O Hf Hf Hf O O O Hf Hf Hf O O O O O O O O O O O Hf O Hf Hf O O O Hf Hf O Hf O Hf O O O O O Hf Hf O O O O O Hf O O O O Hf Hf O Hf O O O O O O O Hf Hf Ti O O O O O Pr Ti O O O Pr O Ti Ti O Ti O O O O Ti O", "tags": "11111001100110100000000001110111011111111100100110011011011010110000000121211111112121121212121212212222112111111121222221222111221221112222122211111111111111111111111", "positions_angstrom": [[2.578, 9.84, 10.894], [7.724, 6.851, 11.413], [9.507, 8.303, 12.85], [2.361, 8.229, 11.002], [4.005, 10.367, 10.324], [8.188, 0.898, 6.724], [1.486, 5.811, 5.076], [7.076, 1.071, 13.322], [4.024, 8.952, 14.528], [5.612, 6.841, 7.072], [10.018, 4.666, 8.335], [7.088, 4.324, 11.427], [6.532, 4.838, 18.537], [2.063, 1.444, 7.696], [8.802, 8.962, 10.304], [3.98, 1.221, 5.747], [5.26, 0.381, 6.318], [0.76, 6.857, 7.391], [5.217, 0.581, 7.918], [10.128, 4.132, 5.828], [8.543, 2.496, 7.051], [6.962, 6.324, 7.871], [1.515, 7.2, 5.985], [6.756, 0.891, 5.912], [4.861, 9.972, 9.026], [1.585, 6.798, 10.845], [8.217, 3.382, 12.09], [8.176, 9.71, 15.189], [9.312, 0.175, 5.75], [10.468, 6.952, 10.975], [7.469, 1.895, 12.029], [2.353, 5.883, 11.93], [3.102, 7.544, 6.198], [1.361, 8.199, 14.123], [6.736, 2.081, 14.527], [2.382, 10.648, 12.282], [6.28, 9.441, 9.638], [10.515, 2.103, 10.829], [1.505, 10.282, 9.82], [10.402, 1.686, 9.24], [6.456, 5.737, 9.324], [4.638, 10.459, 14.414], [1.259, 4.335, 5.789], [4.125, 8.691, 8.333], [1.584, 2.552, 11.074], [7.865, 5.227, 7.005], [2.407, 1.551, 6.065], [3.764, 5.007, 18.117], [9.092, 7.748, 11.348], [0.943, 5.465, 8.212], [9.067, 4.085, 7.084], [7.761, 9.158, 9.049], [9.669, 9.019, 15.258], [0.387, 9.993, 7.615], [10.254, 7.815, 14.242], [10.15, 0.895, 11.81], [1.448, 0.438, 5.369], [3.778, 3.687, 12.532], [1.759, 5.9, 9.518], [7.754, 7.709, 8.304], [9.493, 3.336, 11.089], [8.077, 10.421, 8.07], [6.575, 5.753, 10.953], [3.764, 5.291, 12.453], [0.643, 8.482, 5.432], [5.111, 9.277, 5.993], [0.287, 9.986, 5.992], [4.492, 8.036, 6.876], [2.027, 2.975, 5.332], [0.948, 0.635, 8.616], [1.867, 4.512, 7.292], [3.601, 1.218, 14.212], [8.458, 10.26, 22.387], [0.993, 8.52, 18.167], [4.577, 10.253, 23.873], [6.004, 10.169, 19.859], [10.167, 1.512, 19.84], [2.15, 10.736, 16.345], [4.914, 3.21, 16.095], [2.186, 6.859, 18.495], [8.364, 10.708, 13.898], [4.841, 8.468, 19.736], [0.623, 1.499, 23.484], [2.139, 10.226, 18.446], [7.343, 1.511, 22.104], [8.774, 6.719, 20.277], [7.603, 3.159, 16.864], [5.875, 1.506, 23.498], [7.614, 6.638, 18.595], [3.215, 6.744, 22.393], [3.458, 10.31, 20.177], [1.768, 10.246, 23.911], [6.014, 3.11, 20.125], [4.577, 6.748, 23.875], [3.492, 6.706, 20.162], [1.77, 6.744, 23.912], [8.69, 8.502, 18.361], [7.022, 6.76, 23.925], [1.772, 3.245, 23.911], [0.794, 6.819, 20.014], [4.627, 5.004, 21.91], [0.625, 8.497, 23.488], [4.623, 1.501, 21.912], [0.624, 4.997, 23.487], [2.153, 3.248, 18.608], [5.03, 0.438, 15.956], [4.58, 3.256, 23.866], [9.047, 5.182, 18.172], [3.768, 4.82, 16.113], [10.131, 8.521, 19.785], [8.688, 1.524, 18.537], [4.837, 1.436, 19.763], [6.25, 1.546, 18.217], [10.208, 5.056, 19.794], [9.87, 1.511, 21.9], [6.204, 8.385, 17.92], [9.875, 8.505, 21.904], [4.628, 8.496, 21.915], [9.828, 10.26, 23.858], [5.874, 5.006, 23.5], [8.46, 6.76, 22.393], [6.022, 6.803, 19.948], [7.345, 8.508, 22.107], [7.023, 3.258, 23.92], [7.02, 10.258, 23.917], [8.744, 10.216, 20.27], [4.971, 4.975, 19.819], [7.457, 6.47, 16.47], [2.096, 1.496, 22.096], [9.829, 6.755, 23.866], [8.695, 3.385, 20.222], [8.458, 3.261, 22.389], [3.213, 10.247, 22.394], [0.758, 10.241, 19.988], [7.584, 10.267, 18.545], [4.77, 6.654, 15.962], [9.872, 5.008, 21.904], [2.101, 8.495, 22.103], [7.345, 5.013, 22.109], [2.097, 4.996, 22.098], [1.208, 5.018, 18.317], [9.831, 3.256, 23.86], [5.876, 8.504, 23.502], [3.213, 3.248, 22.389], [3.252, 1.594, 16.115], [3.573, 5.778, 14.057], [3.496, 3.25, 20.176], [2.322, 6.615, 16.302], [2.383, 3.297, 16.417], [7.779, 10.605, 16.465], [0.461, 10.722, 13.706], [6.337, 2.003, 16.262], [1.042, 1.566, 18.324], [5.785, 10.569, 13.258], [0.742, 3.283, 20.104], [8.919, 4.692, 15.636], [7.003, 8.659, 14.871], [2.586, 2.224, 12.564], [6.191, 7.689, 16.2], [10.05, 6.356, 14.715], [2.962, 7.442, 14.838], [3.579, 1.533, 18.111], [5.092, 5.935, 11.709], [8.604, 3.821, 13.576], [3.497, 8.546, 18.26], [7.432, 3.139, 18.814], [1.353, 2.354, 13.767]]}, "notes_on_the_results": {"known_limit": "Where our DFT code holds a lanthanide's 4f shell in the core, it uses pslibrary's PAW files with an added f projector. That projector was set by agreement with VASP, so a repeat in VASP isn't wholly independent. "}, "run_times": ["melt and quench of 2 cells with the learned potential PET-MAD, 64 runs (167 atoms): 2,218 to 6,392 s each on 4 vCPUs (AMD EPYC, Intel Xeon).", "r²SCAN relaxation in our DFT code, 128 runs (167 atoms): 130 to 1,013 s each on 16 vCPUs (AMD EPYC, Intel Xeon).", "HSE06 single point in our DFT code, 4 runs (167 atoms): 500 to 757 s each on 16 vCPUs (AMD EPYC)."]}